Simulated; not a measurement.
{"reaction": "MoCl5(NCO) → MoCl5 + NCO", "what": "Loss of NCO from pentachloro(isocyanato)molybdenum as a radical, in the gas", "ligands": {"NCO": "isocyanato"}, "about": "Each species is calculated as one uncharged molecule in vacuum, in its lowest form found, whatever its form in a real solid, liquid or vapour. Molecules are chosen to fill series, and some have never been made.", "series": ["Loss of X from MoCl5X as a radical, in the gas"], "method": {"program": "The DFT code, in Gaussian basis sets, with all electrons and scalar relativity (X2C).", "structures": "Shapes, conformers and spins were searched with the learned potential OrbMol-v2. The lowest few of each spin were then relaxed in PBE0-D3(BJ), which also gave the harmonic vibrations. That used x2c-TZVPPall on C and H, and the energies' basis on other atoms.", "energies": "Single points on those structures, each with a search for lower electronic states, in x2c-TZVPPall (quadruple zeta from K on) with added diffuse functions, and with no counterpoise correction. Open shells are unrestricted, and so is a singlet where that lowers it. Each species has the spin that is lowest in ωB97M-V, which is the main method. ωB97M(2) is a double hybrid. Its second-order term can fail badly for a partly filled d shell, above all in the first row.", "CCSD(T)": "On restricted Hartree–Fock orbitals, in x2c-TZVPPall, plus MP2's change on going to x2c-QZVPPall with added diffuse functions. Hf to Hg instead have cc-pwCVTZ-PP and cc-pwCVQZ-PP, with core potentials. The valence is correlated, with any shells just under it, and the rest is frozen. It isn't extrapolated to a complete basis.", "thermal_terms": "An ideal gas at 1 bar, of rigid rotors with PBE0-D3(BJ)'s unscaled harmonic vibrations. The entropy of modes under about 100 cm⁻¹ is damped by Grimme's formula. Only one conformer counts, so entropies and free energies of floppy molecules are rough. All the methods share these terms, and the spin–orbit shift.", "charges_and_bond_orders": "Intrinsic charges and spin populations come from the DFT code's own form of intrinsic atomic orbitals, and bond orders are Wiberg–Mayer indices in similar orbitals.", "spin_orbit_coupling": "Its shift is that of self-consistent two-component PBE0, in a triple-zeta basis with spin–orbit core potentials on heavy atoms. A light degenerate radical has its first-order lowering instead, and a free F, Cl or Br atom has its hydride's shift plus that lowering (an atom's from the DFT code's built-in PBE atom)."}, "check_against_measurements": "This reaction counts as unchecked, as the check had too few cases like it. On 30 measured transition metals' bond enthalpies (nearly all to F, Cl or methyl, and none of them to Zr or Hf), ωB97M-V is off by a mean of 18 kJ/mol (4.8%), and passes the marks that were set beforehand.", "check_of_the_search": "Of 139 random reactions that were searched again, with 2.5 times the effort and other random starts, 0 of 263 species and 2 of 32 saddles came out over 4 kJ/mol lower. The largest fall in a barrier was 41 kJ/mol (13%). The reaction enthalpies moved by a mean of 0.1 kJ/mol (0.04%). That leaves out 1 whose repeat hadn't ended.", "doubts": ["Some of these results are doubtful; see the notes after them."], "products_less_reactants": {"enthalpy_at_298_K_kJ_per_mol": {"ωB97M-V": 121.5, "PBE0-D3(BJ)": 164.6, "r²SCAN-D4": 195.0, "ωB97M(2)": 169.5, "CCSD(T)": 153.0}, "agreement": "The 5 values agree on its sign. They span 73 kJ/mol, or 61% of ωB97M-V's.", "its_parts_kJ_per_mol": {"ωB97M-V electronic energy": 131.1, "spin–orbit shift": -2.3, "PBE0-D3(BJ) zero-point energy": -9.0, "heating to 298 K": 1.7}, "PBE0-D3(BJ)_entropy_at_298_K_J_per_mol_K": 173, "ωB97M-V_Gibbs_energy_at_1_bar_kJ_per_mol": {"298 K": 70, "500 K": 34, "700 K": -3}, "D3(BJ)_dispersion's_part_of_PBE0's_value_kJ_per_mol": 14.6}, "the_broken_bond_in_PBE0-D3(BJ)": {"ligand": "NCO", "distances_Å": {"Mo–N": 1.92}, "bond_order": 0.93, "relaxed_force_constant_N_per_m": 328, "ligand's_intrinsic_charge_e": -0.19, "ligand's_Bader_charge_e": -0.39, "electronic_energy_to_part_the_unrelaxed_fragments_kJ_per_mol": 269, "their_relaxation_afterwards_kJ_per_mol": {"the rest": -93, "the ligand": -2}}, "ceilings_on_the_rate": {"method": "A rough ceiling, as no path was searched: the equilibrium constant, times the rate at which the two products would rejoin if every collision of hard spheres 5 Å across did so, and at most kT/h. A barrier to rejoining, a change of spin or the need to line up makes the real rate lower, perhaps by powers of ten. It's the forward rate alone, in the high-pressure limit, so a small molecule at a reactor's pressure can be far slower, and a surface far faster. The rates aren't checked against measurements, and an error of 10 kJ/mol changes one 8-fold at 300 °C. The methods share their entropies, whose error can be tenfold too, and isn't in the spread.", "200 °C": {"log10_of_the_rate_per_s": {"ωB97M-V": 5.5, "PBE0-D3(BJ)": 0.8, "r²SCAN-D4": -2.6, "ωB97M(2)": 0.2, "CCSD(T)": 2.1}, "spread_across_methods_in_powers_of_ten": 8.1, "in_ωB97M-V": {"set_by": "the products' parting", "ΔH_kJ_per_mol": 121, "log10_of_the_prefactor_of_exp(−ΔH/RT)_per_s": 18.9}}, "300 °C": {"log10_of_the_rate_per_s": {"ωB97M-V": 7.9, "PBE0-D3(BJ)": 4.0, "r²SCAN-D4": 1.2, "ωB97M(2)": 3.5, "CCSD(T)": 5.0}, "spread_across_methods_in_powers_of_ten": 6.7, "in_ωB97M-V": {"set_by": "the products' parting", "ΔH_kJ_per_mol": 120, "log10_of_the_prefactor_of_exp(−ΔH/RT)_per_s": 18.8}}, "400 °C": {"log10_of_the_rate_per_s": {"ωB97M-V": 9.5, "PBE0-D3(BJ)": 6.2, "r²SCAN-D4": 3.8, "ωB97M(2)": 5.8, "CCSD(T)": 7.1}, "spread_across_methods_in_powers_of_ten": 5.7, "in_ωB97M-V": {"set_by": "the products' parting", "ΔH_kJ_per_mol": 119, "log10_of_the_prefactor_of_exp(−ΔH/RT)_per_s": 18.8}}}, "species": [{"species": "MoCl5(NCO)", "name": "pentachloro(isocyanato)molybdenum", "formula": "CCl5MoNO", "spin": "singlet", "starts_relaxed": {"by the learned potential": 24, "by DFT, until clearly higher": 2}, "in_PBE0-D3(BJ)": {"bonds_to_the_centre": [{"ligand": "Cl", "count": 1, "distances_Å": {"Mo–Cl": 2.276}, "bond_order": 0.94, "relaxed_force_constant_N_per_m": 213, "ligand's_intrinsic_charge_e": -0.23}, {"ligand": "Cl", "count": 4, "distances_Å": {"Mo–Cl": 2.286}, "bond_order": 0.91, "relaxed_force_constant_N_per_m": 191, "ligand's_intrinsic_charge_e": -0.23}, {"ligand": "NCO", "count": 1, "distances_Å": {"Mo–N": 1.92}, "bond_order": 0.93, "relaxed_force_constant_N_per_m": 328, "ligand's_intrinsic_charge_e": -0.19}], "angles_degrees": {"Cl–Mo–Cl": [90, 179], "Cl–Mo–N": [90, 180]}, "centre's_charge_e": {"intrinsic": 1.36, "Bader": 2.42}, "dipole_moment_D": 0.67, "highest_filled_level_eV": -9.0, "orbital_gap_eV": 3.32, "zero_point_energy_kJ_per_mol": 53.4, "entropy_at_298_K_J_per_mol_K": 460, "strongest_harmonic_infrared_bands_[cm⁻¹,km/mol]": [[389, 455], [398, 52], [430, 261], [1468, 196], [2315, 2556]], "atoms_Å": "Mo 0.000 0.000 0.000; Cl -1.411 -0.359 -1.749; Cl -1.335 -1.268 1.355; Cl -1.182 1.867 0.583; Cl 1.195 -1.865 -0.566; Cl 1.351 1.271 -1.336; O 2.655 0.689 3.291; C 1.937 0.501 2.401; N 1.191 0.305 1.475"}}, {"species": "MoCl5", "name": "molybdenum pentachloride", "formula": "Cl5Mo", "spin": "doublet", "⟨S²⟩_in_ωB97M-V": 0.757, "starts_relaxed": {"by the learned potential": 16, "by DFT, until clearly higher": 6}, "in_PBE0-D3(BJ)": {"bonds_to_the_centre": [{"ligand": "Cl", "count": 2, "distances_Å": {"Mo–Cl": 2.229}, "bond_order": 1.02, "relaxed_force_constant_N_per_m": 234, "ligand's_intrinsic_charge_e": -0.21}, {"ligand": "Cl", "count": 2, "distances_Å": {"Mo–Cl": 2.291}, "bond_order": 0.89, "relaxed_force_constant_N_per_m": 210, "ligand's_intrinsic_charge_e": -0.31}, {"ligand": "Cl", "count": 1, "distances_Å": {"Mo–Cl": 2.205}, "bond_order": 1.07, "relaxed_force_constant_N_per_m": 226, "ligand's_intrinsic_charge_e": -0.17}], "angles_degrees": {"Cl–Mo–Cl": [89, 93, 119, 121, 174]}, "centre's_charge_e": {"intrinsic": 1.2, "Bader": 2.09}, "centre's_intrinsic_spin_population": 0.89, "dipole_moment_D": 0.82, "highest_filled_level_eV": -7.73, "orbital_gap_eV": 2.44, "zero_point_energy_kJ_per_mol": 17.7, "entropy_at_298_K_J_per_mol_K": 401, "strongest_harmonic_infrared_bands_[cm⁻¹,km/mol]": [[151, 13], [180, 4], [396, 198], [429, 148], [452, 115]], "atoms_Å": "Mo 0.000 0.000 0.000; Cl -1.721 0.029 -1.417; Cl -1.262 -1.284 1.418; Cl 0.102 1.559 1.590; Cl 1.571 -1.539 -0.168; Cl 1.106 1.438 -1.401"}}, {"species": "NCO", "name": "the neutral radical of the isocyanato ligand", "formula": "CNO", "smiles": "[N]=C=O", "spin": "doublet", "⟨S²⟩_in_ωB97M-V": 0.764}], "notes_on_the_results": {"doubts": ["ωB97M-V's reaction energy is 32 kJ/mol below CCSD(T)'s 163 (both electronic), so the main value is unsure."]}, "run_times": ["search over shapes, conformers and spins, with the learned potential OrbMol-v2, 3 runs (3 to 9 atoms): 10 to 44 s each on 4 vCPUs (AMD EPYC).", "PBE0-D3(BJ) relaxations and vibrations, in the DFT code (9 atoms): 732 s on 8 vCPUs (AMD EPYC).", "single points in four functionals, with PBE0's charges and bond orders, in the DFT code (9 atoms): 290 s on 8 vCPUs (AMD EPYC).", "PBE0-D3(BJ) relaxations and vibrations, in the DFT code, 2 runs (3 to 6 atoms): 67 to 1,957 s each on 4 vCPUs (AMD EPYC, Intel Xeon).", "single points in four functionals, with PBE0's charges and bond orders, in the DFT code, 2 runs (3 to 6 atoms): 20 to 144 s each on 4 vCPUs (AMD EPYC).", "PBE0 single points without and with spin–orbit coupling, in the DFT code, 3 runs (3 to 9 atoms): 14 to 94 s each on 4 vCPUs (AMD EPYC).", "CCSD(T) in a triple-zeta basis, and MP2 in a quadruple-zeta one, in the DFT code, 2 runs (6 to 9 atoms): 343 to 484 s each on 16 vCPUs (AMD EPYC).", "CCSD(T) in a triple-zeta basis, and MP2 in a quadruple-zeta one, in the DFT code (3 atoms): 20 s on 4 vCPUs (AMD EPYC).", "PBE0-D3(BJ) single points of the two unrelaxed fragments, in the DFT code (6 atoms): 28 s on 4 vCPUs (AMD EPYC)."]}